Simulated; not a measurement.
{"step": "Al(CH3)2ClI* → Al(CH3)ClI* + CH3*", "face": "D0₂₃-ZrAl₃(110)", "about": "Part of a network of reactions for the thermal atomic layer deposition of ZrAl3 on itself. The slab was cut from the crystal at rev-vdW-DF2's lattice (a = 4.007, c = 17.296 Å), and is 8.6 Å thick, with its lowest 57% of atoms held and Al outermost. In rev-vdW-DF2 it had the lowest surface energy of 26 endings of 5 low-index faces that aren't polar, each in its smallest cell, at chemical potentials midway between those of the film's equilibria with its two neighbouring solids. In rev-vdW-DF2's tests of this slab with Cl, CO and an adatom, a finer k-mesh than the energies' moved an energy of adsorption by up to 0.03 eV (1.9%), a wider cell (where the site was the same) by 0.01 eV (0.7%), and more held layers by 0.05 eV (3.6%), where the percentages are of those energies' mean size. The film is taken to be this form of the crystal, though it may grow in another, or be amorphous.", "method": "Plane-wave PAW DFT in our DFT code. rev-vdW-DF2 made the structures and vibrations, from starts that learned potentials proposed, and r²SCAN+rVV10, optB88-vdW and RPBE are single points on those structures. optB88-vdW is close kin to rev-vdW-DF2, so their agreement shows little, and RPBE has no dispersion, so it binds large fragments too weakly. A star marks what is adsorbed. Each fragment is alone in its cell on a clean face, where a film that grows is crowded and rough. Energies are electronic, with no zero-point energy unless they say so. The slab is Al66Zr18, with its lowest 48 atoms held, in a cell of 1.47 nm² by 27.5 Å, with a dipole correction. Its k-mesh is 2×2 shifted for structures and 3×3 shifted for energies, which are extrapolated from a Gaussian smearing of 0.2 eV. Each energy had a search for lower electronic states. rev-vdW-DF2's also tested for a magnet, and the other methods have spin only where it found one. Wavenumbers are with the slab held still, so by the reduced mass the stretch of a bond to one of its atoms is too low, by up to about half where that atom is much the lighter. Reactants and products are each at their lowest found, and apart, from runs that aren't among those timed here. Atoms count as bonded within 1.22 times the sum of their covalent radii plus 0.1 Å, and hollows of different stacking aren't told apart.", "search": "The learned potential PET-MAD began 18 scans and 40 guesses with the bonds half made, and refined the lowest, which it also tried at 24 other places. Another learned potential climbed from 32 copies of the lowest tops. DFT tried 4 of the lowest paths, and a lower one may exist. Moves between sites and conformers are taken to be faster than the step. One calculator jumped between all these structures, which is the likely cause of any warning on its trajectory's energy.", "known_errors": ["Against 15 barriers of small molecules on Ru, Rh, Ir and NiAl, derived from measurements (three are those of functionals that match molecular beams, one of them RPBE), the mean absolute error was 0.41 eV (46% of the mean size) in rev-vdW-DF2, 0.50 (55%) in r²SCAN+rVV10, 0.35 (39%) in optB88-vdW and 0.16 (18%) in RPBE. On average rev-vdW-DF2 put the 7 from the gas 0.56 eV (77%) too low, the 5 splittings on the surface 0.29 eV (31%) too low and the 3 recombinations 0.28 eV (22%) too high. In rev-vdW-DF2, 29 differences between them of over 0.2 eV (0.87 on average) were 58% off, and 86% had the right sign. So rev-vdW-DF2 missed our pass mark (0.2 eV and 25%, with differences under 50% off and 85% right in sign). RPBE met it. Trends between faces are barely tested. No measured case had a halogen, a precursor or a large ligand, or was on Mo or a silicide.", "In all 26 whole reactions that were checked against tabulated enthalpies (of metal halides, carbonyls and RuO₄), all four methods put the way from the gaseous precursor to the film too far uphill, by a mean 1.6 to 1.9 eV a molecule (47% to 57% of the mean size). Their spread doesn't show this error, and how it's shared among the steps is unknown.", "A random 162 steps were searched again on PET-MAD alone, about three times as hard and from another seed. In rev-vdW-DF2 its top was over 0.1 eV lower (about 14% of a typical barrier) in 24, and that much higher in 11. Only 10 of the lower ones were converged saddles that lead to the products, and those were at most 0.5 eV lower.", "As a test of the program alone, VASP made r²SCAN+rVV10 single points on the same structures for 1099 steps of smaller fragments without spin. Its barriers differed from our DFT code's by a mean 0.004 eV (0.6% of their mean size), and by at most 0.03."], "outcome": "The top is a saddle that was converged on DFT's forces, with a negative curvature along its mode. DFT relaxations from its two sides gave the structures before and after it. Those could stop at 0.05 eV/Å, so either may be a shelf and no true minimum.", "top_above_the_reactants_eV": {"rev-vdW-DF2": 1.02, "r²SCAN+rVV10": 1.11, "optB88-vdW": 1.01, "RPBE": 0.99, "range": "0.12 eV, 12% of their mean size (0.10 eV without RPBE)"}, "reaction_energy_eV": {"rev-vdW-DF2": -0.44, "r²SCAN+rVV10": -0.44, "optB88-vdW": -0.33, "RPBE": -0.27, "range": "0.17 eV, 46% of their mean size (0.11 eV without RPBE)", "signs": "agree"}, "rates": {"about": "By transition-state theory, at kT/h over the highest in free energy of the top and the two sides, with no tunnelling, diffusion or count of equivalent paths. Where two fragments meet, a constant is per site, and is to be multiplied by both coverages. The adsorbate's atoms vibrate harmonically on a rigid slab, with imaginary modes and those under 50 cm⁻¹ raised to that, which understates the entropy of what is loosely bound.", "°C": [200, 300, 400], "forward": {"rev-vdW-DF2_zero_point_change_to_the_top_eV": -0.01, "rev-vdW-DF2_prefactor_over_the_top_at_300_°C_per_s": "5.4e+12", "log10_rate_constant_per_s": {"rev-vdW-DF2": [2.0, 3.9, 5.2], "r²SCAN+rVV10": [1.0, 3.1, 4.5], "optB88-vdW": [2.1, 4.0, 5.3], "RPBE": [2.3, 4.1, 5.4], "range": [1.3, 1.0, 0.9], "range_without_RPBE": [1.1, 0.9, 0.8]}}, "backward": {"rev-vdW-DF2_zero_point_change_to_the_top_eV": 0.02, "rev-vdW-DF2_prefactor_over_the_top_at_300_°C_per_s": "4.6e+12", "log10_rate_constant_per_s": {"rev-vdW-DF2": [-3.0, -0.3, 1.6], "r²SCAN+rVV10": [-4.1, -1.1, 0.9], "optB88-vdW": [-1.8, 0.7, 2.5], "RPBE": [-0.9, 1.4, 3.1], "range": [3.2, 2.5, 2.2], "range_without_RPBE": [2.3, 1.8, 1.6]}}}, "in_rev-vdW-DF2": {"apart": {"Al(CH3)2ClI*": "Cl to 1 Al; I to 1 Al", "Al(CH3)ClI*": "Al to 4 Al and 1 Zr; Cl to 1 Al; I to 1 Al", "CH3*": "C to 1 Al"}, "along_the_path": {"before": {"eV_against_the_top_on_the_structures_mesh": -0.8, "parting_Al1–C6_Å": 1.96, "bonded": "Cl to 1 Al; I to 1 Al"}, "top": {"eV_against_the_top_on_the_structures_mesh": 0.0, "parting_Al1–C6_Å": 3.7, "bonded": "C to 1 Al"}, "after": {"eV_against_the_top_on_the_structures_mesh": -1.25, "parting_Al1–C6_Å": 3.61, "bonded": "Al to 3 Al and 1 Zr; C to 1 Al; Cl to 1 Al; I to 1 Al"}}, "at_the_top": {"bonds_to_the_slab_Å": {"C6–Al(s)": [2.01]}, "own_bonds_Å": {"Al1–C2": 1.94, "Al1–Cl10": 2.11, "Al1–I11": 2.51}, "bader_charge_e": -0.78, "bader_charges_e": {"Al1": 2.19, "C2": -0.74, "C6": -0.69, "Cl10": -0.83, "I11": -0.72}, "work_function_eV": {"clean": 4.21, "with_it": 3.83}, "largest_move_of_a_slab_atom_Å": 0.25, "wavenumbers_cm-1": "30i 13 17 32 40 48 90 100 107 108 119 130 147 280 453 478 591 626 652 669 697 1138 1182 1393 1397 1399 1402 2901 2946 2978 2986 3019 3048", "structure_Å": "Al1 0.00 0.00 3.68; C2 1.06 -0.76 5.11; H3 0.54 -0.60 6.07; H4 2.05 -0.30 5.17; H5 1.18 -1.85 4.97; C6 3.34 -0.66 2.23; H7 3.01 0.34 2.55; H8 4.38 -0.79 2.55; H9 2.74 -1.42 2.76; Cl10 -1.65 -1.04 2.86; I11 0.16 2.41 2.99; Al(s) 3.10 -0.92 0.24"}}, "run_times": ["a search for a fragment's poses with the learned potential PET-MAD (95 atoms): 626 s on 16 vCPUs (Intel Xeon).", "a search for a step's saddles with the learned potential PET-MAD (95 atoms): 2,432 s on 16 vCPUs (Intel Xeon).", "rev-vdW-DF2 search for a saddle and its ends in our DFT code, with the learned potential PET-MAD choosing the steps, 2 runs (95 atoms): 915 to 2,563 s each on 16 vCPUs (Intel Xeon).", "rev-vdW-DF2 relaxation of a slab in our DFT code (84 atoms): 34 s on 16 vCPUs (Intel Xeon).", "rev-vdW-DF2 single point on a slab in our DFT code, with a search for lower electronic states, 3 runs (84 to 95 atoms): 20 to 343 s each on 16 vCPUs (AMD EPYC).", "r²SCAN+rVV10 single point on a slab in our DFT code, with a search for lower electronic states, 2 runs (84 to 95 atoms): 112 to 187 s each on 16 vCPUs (AMD EPYC, Intel Xeon).", "optB88-vdW single point on a slab in our DFT code, with a search for lower electronic states, 2 runs (84 to 95 atoms): 52 to 71 s each on 16 vCPUs (AMD EPYC).", "RPBE single point on a slab in our DFT code, with a search for lower electronic states, 2 runs (84 to 95 atoms): 30 to 99 s each on 16 vCPUs (AMD EPYC, Intel Xeon).", "searches for saddles and their ends with a learned potential, and not DFT (95 atoms): 39 s on one shared H100.", "rev-vdW-DF2 force constants of an adsorbate by finite differences in our DFT code, 2 runs (95 atoms): 378 to 1,148 s each on 16 vCPUs (AMD EPYC, Intel Xeon)."]}